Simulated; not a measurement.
{"formula": "BaLaAuSe2S", "space_group": "Cmcm", "property": "large polarons", "method": {"name": "r²SCAN+rVV10, by Fröhlich's model and Feynman's solution of it, from the band masses, the Born charges and the vibrations at Γ, with the response to a field in r²SCAN", "program": "dft", "known_error": "In our tests on six simple semiconductors and halides, the electrons' coupling lay within 20% of the value that follows from measurements in five (listed by Devreese, arXiv:cond-mat/0004497) and was half of it in CuCl (whose measured phonon we took from memory), and holes, edges of d or f bands and compounds of Pb, Bi or Po weren't tested."}, "notes": ["Spin–orbit coupling is left out. Where an edge is made of the levels of Au or Se, other than s levels, it can change that carrier's mass severalfold, and the other values change with the mass.", "Masses are in electron masses, at the polar phonons' energy from each band edge, and α is the Fröhlich coupling. The model leaves out short-range forces, which can trap a carrier whatever its α.", "Here k is in the reciprocal vectors of the cell that is given.", "The remaining notes are on the crystal's structure and ground state.", "The gap in r²SCAN+rVV10 is typically 20 to 30% too narrow, by our tests."], "caution": "Some of these results are doubtful; see the notes after them.", "values": {"electron_frohlich_coupling": null, "electron_polaron_binding_meV": null, "electron_polaron_mass_m_e": null, "hole_frohlich_coupling": null, "hole_polaron_binding_meV": null, "hole_polaron_mass_m_e": null, "mean_longitudinal_polar_phonon_meV": null}, "structure": {"cell": {"a": 4.298, "b": 13.997, "c": 10.786}, "sites": [["Ba", "4c", 0, 0.2602, 0.25], ["La", "4a", 0, 0, 0], ["Au", "4c", 0, 0.53, 0.25], ["Se", "8f", 0, 0.3543, 0.5596], ["S", "4c", 0, 0.9251, 0.25]], "relaxed_in": "r²SCAN+rVV10", "starting_structure": "a calculated one from the Open Quantum Materials Database"}, "ground_state": {"method": "r²SCAN+rVV10", "program": "dft", "energy_above_hull_meV_per_atom": 16, "magnetic_order": "none"}, "notes_on_the_results": {"notes": ["A polar vibration is so soft that the coupling depends on small errors in the forces. The lowest polar one lies at 9 cm⁻¹, and its kinetic energy is 69% Au and 17% Se. Adding (2.5 meV)² to the square of each vibration's energy changes the coupling by more than our limit of 8%.", "ε∞ is 7.05 and ε₀ is too large to be sure of, and 1/ε∞ − 1/ε₀, as a mean over directions, is 0.0968. The longitudinal polar modes that screen most lie between 2 and 31 meV. One mean stands for them only roughly. Of all this, only ε∞ counts as a value.", "Electrons, at the zone-boundary point k = (0, 1, 0): the conductivity mass is 0.90, and α uses ⟨√m⟩² = 0.93. Summed over the polar modes, α is 3.56, and with a mean phonon of 13 meV the length √(ħ/2mω) is 17.9 Å. The polaron is bound by 47.7 meV, and its mass is 2.3. With the band's anisotropy, the coupling is taken to add to the polaron's mass as α = 3.98 would in a round band. Another valley at Γ, 0.08 eV further from the gap, is left out. None of these numbers for the electrons counts as a value, since they rest on that soft vibration.", "Holes, at Γ: the conductivity mass is 0.46, and α uses ⟨√m⟩² = 0.55. Summed over the polar modes, α is 2.61, and with a mean phonon of 13 meV the length √(ħ/2mω) is 22.8 Å. The polaron is bound by 36.0 meV, and its mass is 1.1. With the band's anisotropy, the coupling is taken to add to the polaron's mass as α = 3.76 would in a round band. By direction and band, the masses run from about 0.21 to 1.3 or more, so one mass stands for them only roughly. None of these numbers for the holes counts as a value, since they rest on that soft vibration.", "The lowest vibration at Γ, at 9 cm⁻¹, is too near zero to tell whether the crystal would distort."]}, "run_times": {"this_property": ["r²SCAN+rVV10 finite-difference Γ-point phonons with their ground state (12 atoms, 81 k-points): 2.0 min on 16 vCPUs (AMD EPYC).", "r²SCAN DFPT permittivity and Born charges with their ground state (12 atoms, 81 k-points, further k-points of its own for the field's response): 72 s on 16 vCPUs (AMD EPYC).", "r²SCAN+rVV10 single point with band energies, 2 runs (12 atoms, 48 k-points, bands at 56 k-points): 11 to 12 s each on 16 vCPUs (AMD EPYC).", "r²SCAN+rVV10 single point with band energies, 2 runs (12 atoms, 48 k-points, bands at 4 k-points): 8 s each on 4 vCPUs (AMD EPYC).", "Together these used 59 vCPU-minutes."]}}